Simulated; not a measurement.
{"formula": "NaMnVS3", "space_group": "P-1", "property": "band gap", "method": {"name": "HSE06, without phonons or spin–orbit coupling", "program": "dft", "known_error": "In our tests on 44 magnetic insulators of 3d metals, HSE06 missed the measured gap, mostly an edge of absorption, by 0.7 eV on average, and was usually too wide."}, "notes": ["Whether the gap is direct is judged in the zone of the magnetic cell, which is twice as large as the crystal's primitive cell and folds its bands.", "HSE06 can open a false gap in a magnetic chalcogenide, pnictide or intermetallic compound of V, Cr, Fe, Co or Ni that is really a metal, or make a real gap far too wide: in one of our tests three times the measured one.", "The remaining notes are on the crystal's structure and ground state.", "r²SCAN can choose the wrong magnetic order, or give one to a crystal that really has none."], "caution": "The crystal's structure or ground state is in some doubt; see the notes after the results.", "structure": {"cell": {"a": 3.646, "b": 6.824, "c": 9.518, "alpha": 87.11, "beta": 88.7, "gamma": 74.61}, "sites": [["Na", "2i", 0.2456, 0.5044, 0.2633], ["Mn", "2i", 0.4731, 0.055, 0.7487], ["V", "1a", 0, 0, 0], ["V", "1b", 0, 0, 0.5], ["S", "2i", 0.079, 0.8413, 0.7547], ["S", "2i", 0.3637, 0.248, 0.5459], ["S", "2i", 0.392, 0.248, 0.9388]], "relaxed_in": "r²SCAN", "starting_structure": "a calculated one from the Open Quantum Materials Database"}, "values": {"band_gap_eV": 1.1, "gap_type": "direct", "least_direct_gap_eV": 1.1}, "ground_state": {"method": "r²SCAN", "program": "dft", "energy_above_hull_meV_per_atom": 86, "band_gap_eV": 0.07, "magnetic_order": "antiferromagnetic"}, "notes_on_the_results": {"notes": ["The remaining notes are on the crystal's structure and ground state.", "The crystal's relaxation began in space group Cmcm with 12 atoms in the primitive cell, and didn't keep that symmetry.", "Against the structure on which the magnetic orders were first compared, the lowest one's relaxation strains the crystal by up to 3.2% and shifts atoms by up to 0.14 Å.", "Calculated moments can open a gap as narrow as this crystal's in one that is really a metal, as r²SCAN's do in TaSe₂, though a real gap may also be wider."]}, "run_times": {"this_property": ["HSE06 single point with band energies (24 atoms, 18 k-points, bands at 7 k-points, spin-polarised): 3.1 min on 16 vCPUs (Intel Xeon)."]}}